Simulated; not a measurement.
{"formula": "Co2C", "space_group": "Pnnm", "property": "magnetocrystalline anisotropy and orbital moments", "method": {"name": "r²SCAN with spin–orbit coupling, in the projected form, by second variation, summed by tetrahedra, without the spins' canting", "program": "dft", "known_error": "On 20 ferromagnetic metals in our tests, given their measured structures and orders, it had the measured easy direction for 16 and the anisotropy constant within a factor of two for 10, but another order can reverse its sign. r²SCAN has no unique form for spins that can tilt. On 60 random magnets with small cells, in the DFT code but with smearing, older PAW data and coarser k-meshes, the spin–orbit part in its multicollinear form, which we trust less, differed from the projected form's by a median of 21%, and had the other sign for 6."}, "notes": ["The anisotropy is for 0 K, and includes the dipolar energy. We haven't tested the orbital moments against measurements.", "The remaining notes are on the crystal's structure and ground state.", "r²SCAN puts the magnetic metals Cr, Fe and Co too low in energy beside many of their compounds, so one that has been made can seem unstable, most of all where that element is among its competing phases.", "r²SCAN can give a metal moments that are too large, or that the real one lacks, and can choose the wrong order."], "structure": {"cell": {"a": 4.293, "b": 4.41, "c": 2.855}, "sites": [["Co", "4g", 0.2591, 0.3469, 0], ["C", "2a", 0, 0, 0]], "relaxed_in": "r²SCAN", "starting_structure": "a measured one from the Crystallography Open Database"}, "values": {"anisotropy_constant_MJ_per_m3": 1.13, "anisotropy_energy_meV_per_magnetic_atom": 0.095, "easy_axis": "b", "hard_axis": "a", "direction_is_clear_of_the_k_point_error": true, "orbital_moments_μB": {"spins along b": {"Co": 0.027}, "spins along c": {"Co": 0.03}}}, "ground_state": {"method": "r²SCAN", "program": "dft", "energy_above_hull_meV_per_atom": 251, "magnetic_order": "antiferromagnetic"}, "notes_on_the_results": {"notes": ["In the calculated order, spins are opposed in all of the Co–Co pairs at 2.47 Å and in all at 2.60 Å. The real crystal's pattern can be another.", "Spin–orbit coupling is added to the collinear state by second variation. In r²SCAN the spin moments within atomic spheres are Co ±0.71 μB.", "The easiest direction is b. Spins along c cost 0.095 meV per magnetic atom more, and along a, the hardest, 0.149. The barrier between the first two is K = 1.13 MJ/m³, to within about 0.08 from the k-points and how they are summed.", "In meV per magnetic atom, the energy along c less that along b is made of +0.095 from spin–orbit coupling in second variation with smearing, −0.001 from removing the smearing and +0.000 from the dipolar fields between the atoms (without a sample's shape). Half the change in each element's spin–orbit energy is Co +0.096, C +0.000. That splits what two elements cause together equally between them, and would add up to the first part if second order were exact.", "Orbital moments are means over a site's atoms, projected on orthogonalised (Löwdin) atomic orbitals, in second variation, and positive where parallel to the atom's spin.", "The dipolar part is summed over the spin density of the run without spin–orbit coupling. It leaves out each atom's field on itself, taking an atom to be all the points that lie nearest to it.", "In its projected form, r²SCAN sees the spin density only along the direction that is being tested, so a tilt of the spins away from that direction has no exchange field. Symmetry lets the spins cant when they lie along some of these directions. The projected form leaves out the energy of that canting, which can exceed the whole anisotropy, and reverse its sign.", "The finest k-mesh has 5,488 points. The directions' energies are summed on it by tetrahedra, which have no smearing but converge more slowly with the k-mesh. The density, the spin and orbital moments and the elements' shares have a Gaussian smearing of 0.1 eV. The PAW data and the cutoff, of 561 eV, are the defaults of the DFT code."]}, "run_times": {"this_property": ["r²SCAN single point (6 atoms, 686 k-points, spin-polarised): 25 s on 4 vCPUs (Intel Xeon).", "NumPy and SciPy, dipolar sum over the spin density: 3 s on 4 vCPUs (Intel Xeon).", "r²SCAN single point with force-theorem magnetic anisotropy, continued from the converged state (6 atoms, 686 k-points, 5,488-point k-mesh for the non-self-consistent bands, spin-polarised): 4.6 min on 4 vCPUs (Intel Xeon).", "Together these used 20 vCPU-minutes."]}}